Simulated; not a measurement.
{"reaction": "RuCpEt(CO)2 → RuEt(CO)2 + Cp", "what": "Loss of Cp from dicarbonyl(cyclopentadienyl)(ethyl)ruthenium as a radical, in the gas", "ligands": {"Cp": "cyclopentadienyl", "Et": "ethyl", "CO": "carbonyl"}, "about": "Each species is calculated as one uncharged molecule in vacuum, in its lowest form found, whatever its form in a real solid, liquid or vapour. Molecules are chosen to fill series, and some have never been made.", "series": ["Loss of Cp from RuCp(CO)2Z as a radical, in the gas"], "method": {"program": "The DFT code, in Gaussian basis sets, with all electrons and scalar relativity (X2C).", "structures": "Shapes, conformers and spins were searched with the learned potential OrbMol-v2. The lowest few of each spin were then relaxed in PBE0-D3(BJ), which also gave the harmonic vibrations. That used x2c-TZVPPall on C and H, and the energies' basis on other atoms.", "energies": "Single points on those structures, each with a search for lower electronic states, in x2c-TZVPPall (quadruple zeta from K on) with added diffuse functions, and with no counterpoise correction. Open shells are unrestricted, and so is a singlet where that lowers it. Each species has the spin that is lowest in ωB97M-V, which is the main method. ωB97M(2) is a double hybrid. Its second-order term can fail badly for a partly filled d shell, above all in the first row.", "CCSD(T)": "On restricted Hartree–Fock orbitals, in x2c-TZVPPall, plus MP2's change on going to x2c-QZVPPall with added diffuse functions. Hf to Hg instead have cc-pwCVTZ-PP and cc-pwCVQZ-PP, with core potentials. The valence is correlated, with any shells just under it, and the rest is frozen. It isn't extrapolated to a complete basis.", "thermal_terms": "An ideal gas at 1 bar, of rigid rotors with PBE0-D3(BJ)'s unscaled harmonic vibrations. The entropy of modes under about 100 cm⁻¹ is damped by Grimme's formula. Only one conformer counts, so entropies and free energies of floppy molecules are rough. All the methods share these terms, and the spin–orbit shift.", "charges_and_bond_orders": "Intrinsic charges and spin populations come from the DFT code's own form of intrinsic atomic orbitals, and bond orders are Wiberg–Mayer indices in similar orbitals.", "spin_orbit_coupling": "Its shift is that of self-consistent two-component PBE0, in a triple-zeta basis with spin–orbit core potentials on heavy atoms. A light degenerate radical has its first-order lowering instead, and a free F, Cl or Br atom has its hydride's shift plus that lowering (an atom's from the DFT code's built-in PBE atom)."}, "check_against_measurements": "This reaction counts as unchecked, as the check had too few cases like it. On 30 measured transition metals' bond enthalpies (nearly all to F, Cl or methyl, and none of them to Zr or Hf), ωB97M-V is off by a mean of 18 kJ/mol (4.8%), and passes the marks that were set beforehand.", "check_of_the_search": "Of 139 random reactions that were searched again, with 2.5 times the effort and other random starts, 0 of 263 species and 2 of 32 saddles came out over 4 kJ/mol lower. The largest fall in a barrier was 41 kJ/mol (13%). The reaction enthalpies moved by a mean of 0.1 kJ/mol (0.04%). That leaves out 1 whose repeat hadn't ended.", "doubts": ["Some of these results are doubtful; see the notes after them."], "products_less_reactants": {"enthalpy_at_298_K_kJ_per_mol": {"ωB97M-V": 369.5, "PBE0-D3(BJ)": 359.1, "r²SCAN-D4": 356.9, "ωB97M(2)": 415.8, "CCSD(T)": 398.3}, "agreement": "The 5 values agree on its sign. They span 59 kJ/mol, or 16% of ωB97M-V's.", "its_parts_kJ_per_mol": {"ωB97M-V electronic energy": 390.2, "spin–orbit shift": -0.6, "PBE0-D3(BJ) zero-point energy": -24.3, "heating to 298 K": 4.2}, "PBE0-D3(BJ)_entropy_at_298_K_J_per_mol_K": 209, "ωB97M-V_Gibbs_energy_at_1_bar_kJ_per_mol": {"298 K": 307, "500 K": 264, "700 K": 222}, "D3(BJ)_dispersion's_part_of_PBE0's_value_kJ_per_mol": 20.6}, "the_broken_bond_in_PBE0-D3(BJ)": {"ligand": "Cp", "binds": "by 5 of its 5 possible donor atoms", "distances_Å": {"Ru–C": [2.265, 2.267, 2.27, 2.273, 2.274]}, "sum_of_those_bonds'_orders": 1.09, "ligand's_intrinsic_charge_e": -0.31, "ligand's_Bader_charge_e": -0.22, "electronic_energy_to_part_the_unrelaxed_fragments_kJ_per_mol": 498, "their_relaxation_afterwards_kJ_per_mol": {"the rest": -104, "the ligand": -14}}, "ceilings_on_the_rate": {"method": "A rough ceiling, as no path was searched: the equilibrium constant, times the rate at which the two products would rejoin if every collision of hard spheres 5 Å across did so, and at most kT/h. A barrier to rejoining, a change of spin or the need to line up makes the real rate lower, perhaps by powers of ten. It's the forward rate alone, in the high-pressure limit, so a small molecule at a reactor's pressure can be far slower, and a surface far faster. The rates aren't checked against measurements, and an error of 10 kJ/mol changes one 8-fold at 300 °C. The methods share their entropies, whose error can be tenfold too, and isn't in the spread.", "200 °C": {"log10_of_the_rate_per_s": {"PBE0-D3(BJ)": -18.9, "r²SCAN-D4": -18.7, "ωB97M(2)": -25.2, "CCSD(T)": -23.3}, "spread_across_methods_in_powers_of_ten": 6.5, "in_ωB97M-V": {"set_by": "the products' parting", "ΔH_kJ_per_mol": 369, "log10_of_the_prefactor_of_exp(−ΔH/RT)_per_s": 20.7}}, "300 °C": {"log10_of_the_rate_per_s": {"PBE0-D3(BJ)": -12.0, "r²SCAN-D4": -11.8, "ωB97M(2)": -17.2, "CCSD(T)": -15.6}, "spread_across_methods_in_powers_of_ten": 5.4, "in_ωB97M-V": {"set_by": "the products' parting", "ΔH_kJ_per_mol": 369, "log10_of_the_prefactor_of_exp(−ΔH/RT)_per_s": 20.6}}, "400 °C": {"log10_of_the_rate_per_s": {"PBE0-D3(BJ)": -7.2, "r²SCAN-D4": -7.0, "ωB97M(2)": -11.6, "CCSD(T)": -10.3}, "spread_across_methods_in_powers_of_ten": 4.6, "in_ωB97M-V": {"set_by": "the products' parting", "ΔH_kJ_per_mol": 368, "log10_of_the_prefactor_of_exp(−ΔH/RT)_per_s": 20.6}}}, "species": [{"species": "RuCpEt(CO)2", "name": "dicarbonyl(cyclopentadienyl)(ethyl)ruthenium", "formula": "C9H10O2Ru", "spin": "singlet", "spins_tried": ["singlet", "triplet", "quintet"], "starts_relaxed": {"by the learned potential": 46, "by DFT, until clearly higher": 8}, "in_PBE0-D3(BJ)": {"bonds_to_the_centre": [{"ligand": "Cp", "count": 1, "binds": "by 5 of its 5 possible donor atoms", "distances_Å": {"Ru–C": [2.265, 2.267, 2.27, 2.273, 2.274]}, "sum_of_those_bonds'_orders": 1.09, "ligand's_intrinsic_charge_e": -0.31}, {"ligand": "Et", "count": 1, "distances_Å": {"Ru–C": 2.145}, "bond_order": 0.7, "relaxed_force_constant_N_per_m": 186, "ligand's_intrinsic_charge_e": -0.2}, {"ligand": "CO", "count": 2, "distances_Å": {"Ru–C": 1.85}, "bond_order": 1.09, "relaxed_force_constant_N_per_m": 352, "ligand's_intrinsic_charge_e": -0.07}], "angles_degrees": {"C–Ru–C": [87, 90], "C–Ru–Cp": [120, 130]}, "centre's_charge_e": {"intrinsic": 0.64, "Bader": 0.78}, "dipole_moment_D": 3.17, "highest_filled_level_eV": -6.56, "orbital_gap_eV": 5.87, "zero_point_energy_kJ_per_mol": 440.9, "entropy_at_298_K_J_per_mol_K": 464, "strongest_harmonic_infrared_bands_[cm⁻¹,km/mol]": [[601, 57], [824, 68], [2063, 937], [2117, 788], [3019, 50]], "atoms_Å": "Ru 0.000 0.000 0.000; C 1.289 1.782 0.540; C 2.094 0.604 0.635; C 1.554 -0.217 1.645; C 0.407 0.445 2.186; C 0.264 1.679 1.510; H 1.455 2.615 -0.124; H 2.965 0.384 0.038; H 1.936 -1.176 1.956; H -0.217 0.083 2.987; H -0.519 2.401 1.679; C -1.895 2.151 -1.152; C -1.936 0.813 -0.439; H -2.905 2.552 -1.292; H -1.441 2.069 -2.142; H -1.324 2.900 -0.599; H -2.527 0.107 -1.023; H -2.433 0.908 0.530; C 0.215 -0.192 -1.828; O 0.358 -0.303 -2.958; C -0.833 -1.652 0.067; O -1.346 -2.674 0.124"}}, {"species": "RuEt(CO)2", "name": "dicarbonyl(ethyl)ruthenium", "formula": "C4H5O2Ru", "spin": "doublet", "⟨S²⟩_in_ωB97M-V": 0.755, "spins_tried": ["doublet", "quartet"], "starts_relaxed": {"by the learned potential": 30, "by DFT, until clearly higher": 3}, "in_PBE0-D3(BJ)": {"bonds_to_the_centre": [{"ligand": "Et", "count": 1, "distances_Å": {"Ru–C": 2.095}, "bond_order": 0.57, "relaxed_force_constant_N_per_m": 199, "ligand's_intrinsic_charge_e": -0.28}, {"ligand": "CO", "count": 1, "distances_Å": {"Ru–C": 1.858}, "bond_order": 1.13, "relaxed_force_constant_N_per_m": 327, "ligand's_intrinsic_charge_e": -0.06}, {"ligand": "CO", "count": 1, "distances_Å": {"Ru–C": 1.916}, "bond_order": 0.97, "relaxed_force_constant_N_per_m": 278, "ligand's_intrinsic_charge_e": -0.14}], "angles_degrees": {"C–Ru–C": [94, 101, 165]}, "centre's_charge_e": {"intrinsic": 0.48, "Bader": 0.68}, "centre's_intrinsic_spin_population": 1.09, "dipole_moment_D": 3.23, "highest_filled_level_eV": -6.88, "orbital_gap_eV": 4.08, "zero_point_energy_kJ_per_mol": 211.2, "entropy_at_298_K_J_per_mol_K": 387, "strongest_harmonic_infrared_bands_[cm⁻¹,km/mol]": [[510, 56], [591, 40], [2063, 1214], [2127, 600], [2163, 97]], "atoms_Å": "Ru 0.000 0.000 0.000; C -0.268 -1.699 -1.586; C 1.099 -1.416 -1.083; H -0.668 -2.680 -1.330; H -1.115 -1.008 -1.111; H -0.432 -1.490 -2.643; H 1.554 -2.209 -0.495; H 1.792 -1.014 -1.818; C 1.344 0.822 0.985; O 2.178 1.323 1.587; C -1.397 1.088 0.733; O -2.229 1.738 1.170"}}, {"species": "Cp", "name": "cyclopentadienyl radical", "formula": "C5H5", "smiles": "[CH]1C=CC=C1", "spin": "doublet", "⟨S²⟩_in_ωB97M-V": 0.767}], "notes_on_the_results": {"doubts": ["ωB97M-V's reaction energy is 29 kJ/mol below CCSD(T)'s 419 (both electronic), so the main value is unsure.", "The reaction energy by ωB97M(2) lies 46 kJ/mol outside the range of ωB97M-V, PBE0-D3(BJ) and r²SCAN-D4. Either side may be wrong, as where one determinant describes a species badly."]}, "run_times": ["search over shapes, conformers and spins, with the learned potential OrbMol-v2, 3 runs (10 to 22 atoms): 20 to 168 s each on 4 vCPUs (AMD EPYC, Intel Xeon).", "PBE0-D3(BJ) relaxations and vibrations, in the DFT code (22 atoms): 647 s on 16 vCPUs (AMD EPYC).", "single points in four functionals, with PBE0's charges and bond orders, in the DFT code (22 atoms): 121 s on 16 vCPUs (AMD EPYC).", "PBE0-D3(BJ) relaxations and vibrations, in the DFT code (12 atoms): 378 s on 8 vCPUs (AMD EPYC).", "single points in four functionals, with PBE0's charges and bond orders, in the DFT code (12 atoms): 117 s on 8 vCPUs (AMD EPYC).", "PBE0-D3(BJ) relaxations and vibrations, in the DFT code (10 atoms): 28 s on 4 vCPUs (AMD EPYC).", "single points in four functionals, with PBE0's charges and bond orders, in the DFT code (10 atoms): 54 s on 4 vCPUs (AMD EPYC).", "PBE0 single points without and with spin–orbit coupling, in the DFT code (22 atoms): 18 s on 8 vCPUs (AMD EPYC).", "CCSD(T) in a triple-zeta basis, and MP2 in a quadruple-zeta one, in the DFT code (22 atoms): 37 s on one H200.", "PBE0 single points without and with spin–orbit coupling, in the DFT code, 2 runs (10 to 12 atoms): 14 to 64 s each on 4 vCPUs (AMD EPYC).", "CCSD(T) in a triple-zeta basis, and MP2 in a quadruple-zeta one, in the DFT code (12 atoms): 857 s on 16 vCPUs (AMD EPYC).", "CCSD(T) in a triple-zeta basis, and MP2 in a quadruple-zeta one, in the DFT code (10 atoms): 66 s on 8 vCPUs (AMD EPYC).", "PBE0-D3(BJ) single points of the two unrelaxed fragments, in the DFT code (12 atoms): 9 s on 8 vCPUs (AMD EPYC)."]}